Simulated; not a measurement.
{"formula": "Mg3TiCo2", "space_group": "Fd-3m", "property": "Bader charges", "method": {"name": "r²SCAN, with Bader's analysis of the density", "program": "our DFT code", "known_error": "In our tests on over 100 crystals, our DFT code's and VASP's mean charges of an element differed by 0.01 e in the median, and by about 0.3 e at most, in perchlorates, where our DFT code's match a calculation with all the electrons."}, "notes": ["A Bader charge is not an oxidation state: in a salt it's usually smaller, and in an alloy it also counts how the atoms share the space.", "Our own script averages the atoms' charges, and gives any maximum of the density on a bond between two like atoms of a non-metal or metalloid to those atoms.", "Electrons between the atoms, as in an electride, count as an atom's unless the density has a maximum there.", "The remaining notes are on the crystal's structure and ground state.", "r²SCAN puts the magnetic metals Cr, Fe and Co too low in energy beside many of their compounds, so one that has been made can seem unstable, most of all where that element is among its competing phases.", "r²SCAN can give a metal moments that are too large, or that the real one lacks, and can choose the wrong order."], "structure": {"origin_choice": 2, "cell": {"a": 11.577}, "sites": [["Mg", "48f", 0.4301, 0.125, 0.125], ["Ti", "16c", 0, 0, 0], ["Co", "32e", 0.2061, 0.2061, 0.2061]], "relaxed_in": "r²SCAN", "starting_structure": "a guess, made by putting other elements into another crystal's structure, and relaxing or resizing it with learned potentials"}, "values": {"mean_charges_e": {"Mg": 1.4, "Ti": 0.92, "Co": -2.56}, "mean_basin_volumes_Å3": {"Mg": 7.7, "Ti": 12.4, "Co": 30.8}}, "ground_state": {"method": "r²SCAN", "program": "our DFT code", "energy_above_hull_meV_per_atom": 93, "magnetic_order": "antiferromagnetic"}, "run_times": {"this_property": ["Our DFT code, r²SCAN single point with Bader charges (24 atoms, 6×6×6 k-mesh, spin-polarised): 1.8 min on 16 vCPUs (Intel Xeon)."]}}